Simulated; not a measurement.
{"material": "A free film of non-polar orthorhombic (Pbcn) HfO2 with (001) faces, 6 layers of cations thick, at its crystal's own lattice, with 2 × (H2O taken up) on each face of the cell", "series": ["A free film of HfO2 with faces that come from the fluorite cube's {100}, 6 layers of cations thick, at its crystal's own lattice, with 2 × (H2O taken up) on each face of the cell. What changes is the phase and its face.", "A free film of non-polar orthorhombic (Pbcn) HfO2 with (001) faces, 6 layers of cations thick, at its crystal's own lattice, with both faces ended alike. What changes is the ending.", "A free film of non-polar orthorhombic (Pbcn) HfO2 with (001) faces, 6 layers of cations thick, at its crystal's own lattice, with n × (H2O taken up) on each face of the cell. What changes is the number n.", "A free film of a compound in the phase non-polar orthorhombic (Pbcn) with (001) faces, 6 layers of cations thick, at its crystal's own lattice, with 2 × (H2O taken up) on each face of the cell. What changes is the compound."], "method": "Plane-wave PAW DFT in VASP 6.6.1, with static nuclei and a 600 eV cutoff, on a neutral periodic film of Hf12O28H8 with 14 Å of vacuum and a dipole correction. It was cut from the crystal's r²SCAN+rVV10 structure (indexed on a cell of 4.899, 5.708 and 5.204 Å at 90.0°, 90.0° and 90.0°), with a face of 4.899 × 5.708 Å at 90.0°. Energies are on a 2×2 k-mesh that is shifted off Γ. Levels are on a 2×2 one with Γ, which can miss a band's edge, and so are HSE06's energies, as differences from r²SCAN+rVV10's. One-shot HSE06 is HSE06's energy and levels on r²SCAN+rVV10's orbitals, without self-consistency. There is no vibrational energy, substrate or electrode. The learned potential PET-MAD, with an electrostatic term of ours, relaxed 543 arrangements of a face on 1 cut of the crystal, with the inside held, and then 48 whole films. It also relaxed 1 start made from the forms that like films take at another thickness or strain, in a smaller cell or in a like compound. With steps from PET-MAD, r²SCAN+rVV10 relaxed 3 structures, and this is the lowest that keeps the phase. The others ended +0.13 and +0.17 eV from it. No larger cell was searched, and no other phase unless this film or a like one fell into it. Every atom was free, with no symmetry. The other functionals' values are single points on that structure and on its crystal's. By our own marks, a film keeps its phase if at most a twentieth of its middle layers' bonds break, as few are new, and as vectors they lie within 0.35 Å of the crystal's on average. A bond that moves by over 1.2 Å counts as broken.", "known_errors": ["r²SCAN+rVV10's adsorption energies of water, with no vibrations, against 10 heats measured on oxides' powders: 39% off on average (our mark is 25%), and 10 are too large in size; the changes between them are 59% off (mark 50%), and 26 of 33 go the right way. This missed our marks.", "r²SCAN+rVV10's adsorption energies of water and ammonia, with no vibrations, against 6 from thermal desorption off single faces of TiO2 and MgO: 24% off on average (our mark is 25%), and 5 are too large in size; the changes between them are 40% off (mark 50%), and 6 of 6 go the right way. This met our marks.", "r²SCAN+rVV10's surface energies with water, against 7 measured on powders: 62% off on average (our mark is 25%), and 0 are too large in size; the changes between them are 92% off (mark 50%), and 13 of 17 go the right way. This missed our marks.", "The crystals' ionisation energies in HSE06, one-shot or self-consistent, against 9 from photoemission on oxides and GaN: 7% off on average (our mark is 10%), and 3 are too large in size; the changes between them are 71% off (mark 50%), and 24 of 27 go the right way. This missed our marks.", "A search with twice the effort, from another seed, found a lower form, by over 0.02 J/m², in 3 of 34 films with an ending or moved ions that keep their phase. The largest gain was 0.09 J/m², or 8% of their mean surface energy.", "The records give the forms so found, but a film with no such start may have missed as much.", "With hydrogen on the faces, the levels depend on which of several nearly tied arrangements is lowest. In 33 of our first 94 watered films with several forms, those within 0.1 eV of each other differed by over 0.5 eV in the vacuum's step, and by up to 1.9 eV, or 30% of an ionisation energy.", "In PBEsol, Quantum ESPRESSO's energies for each area differ from VASP's by 1.1% on average, in 82 of our bare films.", "On average over the 348 of our bare HfO2 films that had both, one-shot HSE06 differs from self-consistent HSE06 by 0.3% in the energy for each area, +0.05 eV (+0.6%) in the ionisation energy and +0.13 eV (+2.5%) in the gap.", "Another code, our DFT code, with its own PAW files, puts the polar, antipolar and tetragonal crystals' r²SCAN+rVV10 energies over the monoclinic's within 2.1 meV per cation of VASP's, and within 3.5%."], "thickness_at_the_crystal's_density_nm": 1.56, "r²SCAN+rVV10_phase": "Of the 36 bonds that its middle has as cut, it has broken 0, and it has made 0 new. As vectors they lie 0.01 Å from the crystal's. The coordination there is 5.9. So it keeps its phase.", "energies": {"about": "The film's energy over that of its crystal and the gases, for the area of its two faces, so it's their mean. The cell takes up 4 H2O, as free molecules at 0 K.", "surface_energy_J_per_m2": {"r²SCAN+rVV10": -0.212, "r²SCAN": -0.248, "PBEsol": -0.318, "LDA": -0.612, "one-shot HSE06": -0.143, "HSE06": -0.148}, "the_compound's_usual_phase": "monoclinic (P2₁/c)", "the_film's_energy_over_that_phase's_crystal_and_the_gases_meV_per_cation": {"r²SCAN+rVV10": 58.6, "r²SCAN": 20.6, "PBEsol": 40.6, "LDA": 6.7, "one-shot HSE06": 23.9, "HSE06": 22.4}, "its_own_crystal's_part_of_that_meV_per_cation": {"r²SCAN+rVV10": 120.4, "r²SCAN": 92.7, "PBEsol": 133.1, "LDA": 184.9, "one-shot HSE06": 65.4, "HSE06": 65.5}, "coverage": "7.15 × (H2O taken up) per nm²", "energy_of_the_change_from_the_bare_film_eV": {"for": "each (H2O taken up)", "r²SCAN+rVV10": -1.949, "r²SCAN": -1.784, "PBEsol": -1.732, "LDA": -2.165, "one-shot HSE06": -1.565, "HSE06": -1.566, "methods_agree_on_the_sign": "yes"}}, "r²SCAN+rVV10_stress": {"about": "The film's stress beyond its crystal's, as the mean of its two faces. It's positive where a face would shrink, and x is along the cell's first axis.", "surface_stress_N_per_m": {"xx": -0.08, "yy": 0.02, "xy": 0.0}}, "levels_eV": {"the_top's_vacuum_over_the_bottom's": {"r²SCAN+rVV10": 0.0, "r²SCAN": 0.0, "PBEsol": 0.0, "LDA": 0.0, "HSE06": 0.0}, "about_the_edges": "Against the vacuum beside each face. The film's own edges are its last filled and first empty levels, wherever in the film they lie. The crystal's edges are those of the bulk, placed by the mean potential at the middle layers' cations, so they leave out surface states and confinement.", "the_film's_own_edges": {"r²SCAN+rVV10": {"top": {"ionisation_energy": 7.07, "electron_affinity": 1.79}, "bottom": {"ionisation_energy": 7.07, "electron_affinity": 1.78}, "gap": 5.29}, "one-shot HSE06": {"top": {"ionisation_energy": 7.84, "electron_affinity": 1.3}, "bottom": {"ionisation_energy": 7.84, "electron_affinity": 1.3}, "gap": 6.54}, "HSE06": {"top": {"ionisation_energy": 7.87, "electron_affinity": 1.44}, "bottom": {"ionisation_energy": 7.87, "electron_affinity": 1.44}, "gap": 6.43}}, "the_crystal's_edges": {"r²SCAN+rVV10": {"top": {"ionisation_energy": 7.11, "electron_affinity": 1.74}, "bottom": {"ionisation_energy": 7.11, "electron_affinity": 1.74}, "gap": 5.38}, "one-shot HSE06": {"top": {"ionisation_energy": 7.86, "electron_affinity": 1.27}, "bottom": {"ionisation_energy": 7.86, "electron_affinity": 1.26}, "gap": 6.6}, "HSE06": {"top": {"ionisation_energy": 7.89, "electron_affinity": 1.41}, "bottom": {"ionisation_energy": 7.89, "electron_affinity": 1.41}, "gap": 6.48}}, "change_in_the_crystal's_ionisation_energy_from_the_bare_film_as_the_faces'_mean": {"r²SCAN+rVV10": -0.57, "one-shot HSE06": -0.57, "HSE06": -0.52, "methods_agree_on_the_sign": "yes"}}, "r²SCAN+rVV10_structure": {"about": "Coordinations are Hoppe's effective ones, with their weighted bond lengths. An anion's charge is Bader's, with its hydrogens'. A face's anions are those down to 1.2 Å under its outer layer of cations.", "space_group_within_0.05_A": "P2_1/c", "its_cut_leaves_two_like_faces": true, "the_crystal": {"coordination": 5.9, "bond_A": 2.081, "bader_charge_e": 2.67, "anions": ["8 O on 3 cations at 2.09 Å, -1.33 e"]}, "layers_of_cations_from_the_top": {"coordination": [5.9, 5.9, 5.9, 5.9, 5.9, 5.9], "bond_A": [2.081, 2.083, 2.081, 2.081, 2.083, 2.081], "bader_charge_e": [2.68, 2.67, 2.67, 2.67, 2.67, 2.68]}, "spacings_between_them_A": [2.609, 2.599, 2.603, 2.599, 2.609], "their_changes_from_the_crystal's_percent": [0.3, -0.1, 0.0, -0.1, 0.3], "each_face's_anions_and_any_foreign_ones_inside": {"top": ["2 O on 3 cations at 2.08 Å, -1.33 e", "2 OH on 1 cation at 2.04 Å, -0.67 e", "2 OH on 2 cations at 2.12 Å, -0.68 e"], "bottom": ["2 O on 3 cations at 2.08 Å, -1.33 e", "2 OH on 1 cation at 2.04 Å, -0.67 e", "2 OH on 2 cations at 2.12 Å, -0.68 e"]}, "cell_A": [[4.899, 0.0, 0.0], [0.0, 5.708, 0.0], [0.0, 0.0, 31.3]], "fractional_positions": {"H": "0.7832 0.4883 0.7767; 0.7256 0.9885 0.7767; 0.0645 0.2197 0.7490; 0.4449 0.7197 0.7489; 0.5645 0.2804 0.2511; 0.9449 0.7805 0.2511; 0.2836 0.0117 0.2233; 0.2260 0.5119 0.2233", "O": "0.7687 0.3495 0.7592; 0.7403 0.8497 0.7592; 0.2094 0.1207 0.7353; 0.3001 0.6207 0.7353; 0.7366 0.6003 0.6783; 0.7731 0.1003 0.6783; 0.2302 0.8963 0.6537; 0.2794 0.3964 0.6537; 0.7313 0.3952 0.5958; 0.7786 0.8952 0.5958; 0.2313 0.1050 0.5704; 0.2791 0.6051 0.5704; 0.7790 0.1045 0.5127; 0.7315 0.6044 0.5127; 0.2789 0.3955 0.4873; 0.2313 0.8955 0.4873; 0.7790 0.8950 0.4296; 0.7312 0.3949 0.4296; 0.2316 0.1047 0.4042; 0.2788 0.6049 0.4042; 0.7797 0.1037 0.3463; 0.7304 0.6037 0.3463; 0.2730 0.3998 0.3217; 0.2366 0.8998 0.3217; 0.7093 0.3793 0.2647; 0.8000 0.8795 0.2647; 0.2405 0.6505 0.2408; 0.2690 0.1505 0.2408", "Hf": "0.9964 0.8227 0.7080; 0.5128 0.3225 0.7080; 0.5028 0.6802 0.6246; 0.0071 0.1801 0.6246; 0.0040 0.8206 0.5416; 0.5061 0.3206 0.5416; 0.5041 0.6794 0.4584; 0.0062 0.1794 0.4584; 0.0028 0.8198 0.3754; 0.5072 0.3199 0.3754; 0.0131 0.1775 0.2920; 0.4967 0.6775 0.2920"}}, "run_times": ["a crystal's r²SCAN+rVV10 relaxation in VASP, with steps from PET-MAD, 2 runs (12 atoms): 415 to 473 s each on 16 vCPUs (AMD EPYC).", "a search of the faces with the learned potential PET-MAD, 5 runs (36 to 48 atoms): 100 to 342 s each on 16 vCPUs (AMD EPYC, Intel Xeon).", "a film's r²SCAN+rVV10 relaxation in VASP, with steps from PET-MAD, 5 runs (36 to 48 atoms): 422 to 614 s each on 16 vCPUs (AMD EPYC, Intel Xeon).", "relaxations with the learned potential PET-MAD, 3 runs (36 to 48 atoms): 22 to 55 s each on 8 vCPUs (AMD EPYC, Intel Xeon).", "a film's single points in VASP, in r²SCAN+rVV10, r²SCAN, PBEsol and the LDA, with Bader's charges by critic2, 2 runs (36 to 48 atoms): 571 to 682 s each on 16 vCPUs (AMD EPYC).", "a film's one-shot HSE06 single point in VASP, after one in r²SCAN+rVV10, 2 runs (36 to 48 atoms): 328 to 566 s each on 16 vCPUs (AMD EPYC, Intel Xeon).", "a film's HSE06 single point in VASP, after one in r²SCAN+rVV10, 2 runs (36 to 48 atoms): 1,386 to 2,888 s each on 32 vCPUs (AMD EPYC).", "a crystal's single points in VASP, in r²SCAN+rVV10, r²SCAN, PBEsol and the LDA, with Bader's charges by critic2 (12 atoms): 202 s on 8 vCPUs (AMD EPYC).", "a crystal's one-shot HSE06 single point in VASP, after one in r²SCAN+rVV10, 3 runs (12 atoms): 113 to 192 s each on 8 vCPUs (AMD EPYC).", "a crystal's HSE06 single point in VASP, after one in r²SCAN+rVV10 (12 atoms): 413 s on 16 vCPUs (Intel Xeon).", "a crystal's single points in VASP, in r²SCAN+rVV10, r²SCAN, PBEsol and the LDA, with Bader's charges by critic2, 2 runs (12 atoms): 176 to 228 s each on 16 vCPUs (AMD EPYC).", "a crystal's HSE06 single point in VASP, after one in r²SCAN+rVV10, 2 runs (12 atoms): 583 to 905 s each on 32 vCPUs (AMD EPYC).", "a molecule's r²SCAN+rVV10 relaxation in VASP, and its single points in the other functionals (3 atoms): 457 s on 16 vCPUs (AMD EPYC)."]}